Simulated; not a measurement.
{"formula": "Sr4InGa2", "space_group": "R-3m", "property": "magnetic ground state among collinear orders", "method": {"name": "r²SCAN", "program": "dft", "known_error": "On metals with no moment on V to Ni or in an f shell in our tests, it told rightly whether a magnet has a net moment or is an antiferromagnet in 4 of 7, gave moments to 7 of 18 that have no magnetic order, and made weak magnets' moments several times too large. Its competing phases and elements may have used any of our builds. Put on one zero, their energies agreed within 0.13 meV per atom in nine of ten, but about one magnetic run in fifty ended in another state."}, "notes": ["The moments are spins alone, and a site's is that within a sphere whose radius is about 0.4 of its atom's shortest bond.", "A label such as Sr1 counts that element's sites, in the structure's order."], "caution": "Some of these results are doubtful; see the notes after them.", "values": {"magnetic_order": "ferrimagnetic", "kind_of_order_is_decided_in_this_method": true, "net_moment_μB_per_formula_unit": 0.94, "magnetisation_T": 0.045, "site_moments_μB": {"Sr1": 0.04, "In": -0.17, "Ga": 0.33}, "spin_polarisation_at_fermi_level_percent": -80, "list_of_orders": [{"order": "the ground state's order (spins opposed in all of the Ga–In pairs at 3.90 Å and none of the Ga–Ga pairs at 5.65 Å)", "energy_meV_per_magnetic_atom": 0}, {"order": "spins opposed in all of the Ga–Ga pairs at 5.65 Å (0.1 μB on In and 0.2 μB on Ga)", "energy_meV_per_magnetic_atom": 12.4}, {"order": "no moments", "energy_meV_per_magnetic_atom": 12.9}]}, "structure": {"cell": {"a": 5.565, "c": 27.245}, "sites": [["Sr", "6c", 0, 0, 0.1262], ["Sr", "6c", 0, 0, 0.3777], ["In", "3a", 0, 0, 0], ["Ga", "6c", 0, 0, 0.2519]], "relaxed_in": "r²SCAN", "starting_structure": "a calculated one from the Alexandria database"}, "ground_state": {"method": "r²SCAN", "program": "dft", "energy_above_hull_meV_per_atom": 107}, "notes_on_the_results": {"notes": ["By their coarse meshes of k-points, the list's energies can be several meV off.", "The polarisation is averaged over about 0.1 eV, and is negative since it favours the minority spin.", "Spins are opposed in all of the Ga–In pairs at 3.90 Å and in none of the Ga–Ga pairs at 5.48 Å. DFT often gives a metal weak moments that the real one lacks, so this one's may not be real.", "This is the lowest state found from ten collinear starts. The list's distances and energies, per In or Ga atom, are from rougher runs with fewer k-points, on the structure relaxed from parallel spins. Some spins of a parallel start turned over by themselves, so there is no relaxed parallel state to compare with."]}}